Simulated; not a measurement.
{"formula": "YCo2P2", "space_group": "P-3m1", "property": "relaxed structure and formation energy", "method": {"name": "r²SCAN", "program": "dft", "known_error": "On compounds other than oxides and halides in our tests, it missed measured formation enthalpies by 0.06 eV per atom and volumes by 1.6% on average. Its competing phases and elements may have used any of our builds. Put on one zero, their energies agreed within 0.13 meV per atom in nine of ten, but about one magnetic run in fifty ended in another state."}, "notes": ["A learned potential took the relaxation's first steps, and DFT finished it. No distortion of lower symmetry was looked for, except any that an order of spins or orbitals brings, so the crystal may be unstable against one.", "The hull is built from a list of measured and predicted phases of these elements, in the same method. Most of those were relaxed by a learned potential and then loosely by DFT, which in a few left the potential's cell as it was.", "In our tests the cohesive energies of 22 transition metals missed by 0.4 eV per atom on average, and a compound carries its elements' errors in proportion.", "The states at the Fermi level are averaged over about 0.1 eV.", "The formation energy is relative to hcp Y (ferromagnetic in r²SCAN, unlike the real metal; the moments lower that metal by about 40 meV per Y atom), ferromagnetic fcc Co (lower in r²SCAN than its usual form) and black P (measured enthalpies usually start from red P or else from white P, which lies higher).", "r²SCAN puts the magnetic metals Cr, Fe and Co too low in energy beside many of their compounds, so one that has been made can seem unstable, most of all where that element is among its competing phases. In our tests, the formation energies of CoSb, Co₂P, Zr₂Co, HfCo₂, FeGe, FeSi and Cr₃Si lay about 0.1 to 0.2 eV per atom above measured ones, but those of Pt's alloys with Cr or Fe (CrPt₃, FePt, FePt₃ and Fe₃Pt) lay about as far below."], "values": {"formation_energy_eV_per_atom": -0.947, "energy_above_hull_meV_per_atom": 85, "cohesive_energy_eV_per_atom": 5.02, "band_gap_eV": 0.0, "states_at_fermi_level_per_eV_per_atom": 0.61, "unenhanced_sommerfeld_coefficient_mJ_per_K2_per_mol_of_atoms": 1.45, "density_g_per_cm3": 5.87, "volume_Å3_per_atom": 15.2, "magnetic_order": "none", "dimensions_of_bonding": 3, "is_polar": false, "nearest_neighbours_Å": {"Co–P": 2.17, "Y–P": 2.83}, "neighbours": {"Y": "6 P at 2.83 Å and 6 Co at 3.17 Å [YP₆ octahedron, angles 82 to 98°]", "Co": "4 P (1 at 2.17 and 3 at 2.20 Å), 3 Co at 2.72 Å and 3 Y at 3.17 Å [CoP₄ tetrahedron, angles 103 to 115°]", "P": "4 Co (1 at 2.17 and 3 at 2.20 Å) and 3 Y at 2.83 Å"}, "shortest_distances_of_other_pairs_Å": {"Y–Y": 3.72}, "lowest_mixture_of_other_formulas": [{"formula": "YCo5P3", "space_group": "Pnma", "share_of_atoms": 0.6, "formation_energy_eV_per_atom": -0.772, "structure_is_from": "the Materials Project"}, {"formula": "YP", "space_group": "Fm-3m", "share_of_atoms": 0.267, "formation_energy_eV_per_atom": -1.872, "structure_is_from": "the Materials Project"}, {"formula": "CoP", "space_group": "Pnma", "share_of_atoms": 0.133, "formation_energy_eV_per_atom": -0.505, "structure_is_from": "the Materials Project"}], "energy_above_that_mixture_meV_per_atom": 83}, "structure": {"cell": {"a": 3.716, "c": 6.356}, "sites": [["Y", "1a", 0, 0, 0], ["Co", "2d", "1/3", "2/3", 0.3679], ["P", "2d", "1/3", "2/3", 0.7098]], "relaxed_in": "r²SCAN", "before_relaxation": {"source": "a calculated one from the Alexandria database", "space_group": "P-3m1", "cell": {"a": 3.743, "c": 6.37}, "sites": [["Y", "1a", 0, 0, 0], ["Co", "2d", "1/3", "2/3", 0.3662], ["P", "2d", "1/3", "2/3", 0.7111]]}}, "notes_on_the_results": {"notes": ["Through its 6 P, Y shares edges with 6 Y and 6 Co, and corners with 12 Co. Through its 4 P, Co shares edges with 3 Y and 3 Co, and corners with 6 Y and 6 Co (Co–P–Co 115°).", "The crystal lies 85 meV per atom above another structure of this formula, one built by analogy with a form of SmCo₂P₂, in space group I4/mmm. That structure has a formation energy of −1.033 eV per atom and 13.7 Å³ per atom, and is listed with 5 atoms in its primitive cell. On its own mesh of k-points, that structure's gap is zero in r²SCAN (a full calculation may find another magnetic order, and a gap that differs by about 1 eV).", "No lower state came from starting with parallel or opposed spins."]}, "run_times": {"relaxation_and_ground_state": ["The learned potential PET-OMat, first guess at the structure, which DFT may not use (5 atoms): 11 s on 4 vCPUs (AMD EPYC).", "r²SCAN single point, 10 runs: from 6 s (5 atoms, 450 k-points, light settings) to 20 s (5 atoms, 450 k-points, spin-polarised, light settings) on 4 vCPUs (Intel Xeon), summing to 2.1 min.", "r²SCAN single point, 2 runs (10 atoms, 288 k-points, spin-polarised, light settings): 18 to 19 s each on 16 vCPUs (Intel Xeon).", "r²SCAN relaxation (5 atoms, 576 k-points, 5 steps): 20 s on 4 vCPUs (Intel Xeon).", "r²SCAN single point with band energies (5 atoms, 648 k-points, bands at 333 k-points): 14 s on 4 vCPUs (Intel Xeon).", "Together these used 21 vCPU-minutes."]}}